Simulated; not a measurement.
{"formula": "HfSnS3", "space_group": "Pnma", "property": "Seebeck coefficient against doping and temperature", "of": {"carriers": "holes"}, "method": {"name": "Boltzmann equation at a constant relaxation time, on HSE06's bands with spin–orbit coupling, as our own script fitted them to its levels and r²SCAN's", "program": "The DFT code and BoltzTraP2 26.3.1", "known_error": "In our only tests with gaps over 1 eV in r²SCAN, on three oxides and TiCoSb, whose gaps reach 2.2 eV, it fell short of all 14 measured coefficients, typically by a third. Our checks add no k-points between the lines that a note describes, so a value can occasionally be off by several times what they show, above all where many bands cross near an edge, as in a supercell."}, "notes": ["Each mass is that of one parabolic band with as many holes and the same conductivity or Seebeck coefficient.", "The values without an axis are for grains of all orientations side by side.", "While one sign of carrier conducts, the coefficient depends on how the relaxation time changes with energy, and not on its length. The second set of values has scattering in proportion to the density of states, which in doped crystals missed measurements by more, nearly always falling short, and sometimes had the wrong sign.", "The highest power factor is sought among the dopings of 10¹⁷ to 10²¹ per cm³ that give the coefficient the carriers' own sign, and leave the Fermi level within 0.5 eV of the gap.", "Doping only moves the Fermi level in the static crystal's bands, which is crude at 10²¹ per cm³. Phonon drag and polarons are left out, and whether the crystal can be so doped or so heated isn't calculated.", "The remaining notes are on the crystal's structure and ground state.", "The gap in r²SCAN+rVV10 is typically 20 to 30% too narrow, by our tests."], "structure": {"cell": {"a": 9.232, "b": 3.694, "c": 13.888}, "sites": [["Hf", "4c", 0.1604, 0.25, 0.0498], ["Sn", "4c", 0.0439, 0.25, 0.6712], ["S", "4c", 0.0142, 0.25, 0.8933], ["S", "4c", 0.1723, 0.25, 0.4942], ["S", "4c", 0.2691, 0.25, 0.2158]], "relaxed_in": "r²SCAN+rVV10", "starting_structure": "a measured one from the Crystallography Open Database"}, "values": {"net_doping_per_cm3": [1e+18, 1e+19, 1e+20, 1e+21], "seebeck_coefficient_microvolt_per_K": {"300 K": [493, 297, 122, 33], "600 K": [583, 386, 197, 54], "900 K": [635, 438, 244, 78]}, "seebeck_coefficient_with_scattering_by_density_of_states_microvolt_per_K": {"300 K": [441, 246, 80, 9], "600 K": [531, 334, 148, 17], "900 K": [582, 384, 192, 32]}, "seebeck_coefficient_by_axis_microvolt_per_K": {"a": {"300 K": [481, 284, 104, 34], "600 K": [564, 367, 178, 43], "900 K": [616, 418, 226, 59]}, "b": {"300 K": [507, 311, 138, 38], "600 K": [602, 405, 215, 68], "900 K": [655, 458, 264, 95]}, "c": {"300 K": [502, 306, 132, null], "600 K": [589, 391, 200, 43], "900 K": [634, 436, 241, 71]}}, "conductivity_over_relaxation_time_1e18_per_ohm_m_s": {"300 K": [0.04, 0.4, 3.5, 23], "600 K": [0.033, 0.32, 3.0, 21], "900 K": [0.028, 0.28, 2.6, 19]}, "conductivity_over_relaxation_time_by_axis_1e18_per_ohm_m_s": {"a": {"300 K": [0.059, 0.58, 4.7, 24], "600 K": [0.042, 0.41, 3.6, 21], "900 K": [0.032, 0.32, 3.0, 18]}, "b": {"300 K": [0.037, 0.36, 3.5, 30], "600 K": [0.034, 0.34, 3.3, 28], "900 K": [0.032, 0.32, 3.1, 26]}, "c": {"300 K": [0.025, 0.25, 2.3, 14], "600 K": [0.022, 0.22, 2.1, 13], "900 K": [0.019, 0.19, 1.8, 12]}}, "undoped_seebeck_coefficient_microvolt_per_K": {"900 K": -180}, "undoped_seebeck_coefficient_with_scattering_by_density_of_states_microvolt_per_K": {"900 K": 87}, "undoped_seebeck_coefficient_by_axis_microvolt_per_K": {"a": {"900 K": 767}, "b": {"900 K": -604}, "c": {"900 K": 762}}, "undoped_conductivity_over_relaxation_time_1e18_per_ohm_m_s": {"900 K": 0.00031}, "undoped_conductivity_over_relaxation_time_by_axis_1e18_per_ohm_m_s": {"a": {"900 K": 0.00018}, "b": {"900 K": 0.00064}, "c": {"900 K": 0.00011}}, "undoped_carriers_of_each_sign_per_cm3": {"900 K": 4800000000000000.0}, "fermi_level_below_the_valence_band_top_eV": {"300 K": [-0.09, -0.02, 0.06, 0.28], "600 K": [-0.23, -0.11, 0.02, 0.27], "900 K": [-0.4, -0.22, -0.03, 0.25]}, "conductivity_mass_in_electron_masses": {"300 K": [0.7, 0.71, 0.8, 1.2], "600 K": [0.86, 0.87, 0.93, 1.4], "900 K": [1.0, 1.0, 1.1, 1.5]}, "seebeck_mass_in_electron_masses": {"300 K": [1.0, 1.0, 0.99, 1.1], "600 K": [1.0, 1.0, 1.0, 0.91], "900 K": [1.0, 1.0, 1.0, 0.91]}, "highest_power_factor_over_relaxation_time_1e10_W_per_m_K2_s": {"300 K": 5.4, "600 K": 12, "900 K": 18}, "doping_at_that_power_factor_per_cm3": {"300 K": 6e+19, "600 K": 2e+20, "900 K": 3e+20}, "seebeck_coefficient_at_that_power_factor_microvolt_per_K": {"300 K": 156, "600 K": 158, "900 K": 167}, "gap_of_these_bands_eV": 1.67}, "ground_state": {"method": "r²SCAN+rVV10", "program": "dft", "energy_above_hull_meV_per_atom": 0, "magnetic_order": "none"}, "notes_on_the_results": {"notes": ["The bands are r²SCAN's, corrected by a fit to HSE06's own levels at 36 k-points. Near the edges the fit misses a point that is left out of it by about 2 meV, on average.", "The bands have a gap of 1.67 eV, against a gap of 1.28 eV in r²SCAN with spin–orbit coupling.", "The sums count the calculated bands' states within 1.2 eV of the band edges, with BoltzTraP2's limit on the Fermi function's argument (fd._FD_XMAX) set to 60. For the second set, our script finds the mean squared velocity at each energy in bins of 0.005 meV, on up to eight randomly shifted k-meshes.", "BoltzTraP2 interpolated the bands from 558 k-points that symmetry leaves distinct, and misses further points near the edges by about 1 meV. The crystal's lattice planes lie up to 13.9 Å apart, so each k-point near a band edge was put on a line of 16 across the zone, at right angles to those planes. As a check, the sums were repeated with lines of half as many, and with a Fourier series that is smoother from one line to the next, each time with other random shifts. That changes the given tables of Seebeck coefficients and conductivities by 5% or less, with a coefficient's size taken as at least 86 μV/K and at most 500. Any that it changes by over 5%, or doesn't give, is null, as is an axis's coefficient wherever its conductivity is. So is any mass or power factor that rests on one, or itself changes by over 10%, or whose best doping isn't settled.", "The undoped values hang on the gap, and the coefficient above all on the assumption that electrons and holes have the same relaxation time. At 900 K the two sets disagree even in its sign, so the bands alone don't settle it. At 900 K they hold only for a perfect crystal, since a real one's defects can outnumber so few carriers. At 300 and 600 K so few carriers cross the gap that they aren't given."]}, "run_times": {"this_property": ["r²SCAN single point, 2 runs (20 atoms): 7 s (20 k-points) and 30 s (84 k-points) on 4 vCPUs (AMD EPYC).", "r²SCAN single point with band energies, 2 runs (20 atoms, 20 k-points): 11 s (bands at 20 k-points) and 14 s (bands at 92 k-points) on 16 vCPUs (AMD EPYC).", "r²SCAN+SOC single point with band energies, 7 runs (20 atoms, 20 k-points): from 15 s (bands at 6 k-points) to 59 s (bands at 53 k-points) on 16 vCPUs (AMD EPYC), summing to 4.2 min.", "Gaussian-process model of a hybrid's correction to the bands, 3 runs: 2 s each on 4 vCPUs (AMD EPYC), summing to 6 s.", "HSE06+SOC single point with band energies, 5 runs (20 atoms, 10 k-points, bands at 6 k-points, light settings): 89 s to 1.7 min each on 32 vCPUs (AMD EPYC), summing to 8.1 min.", "r²SCAN+SOC single point with band energies, 6 runs (20 atoms, 20 k-points): from 44 s (bands at 63 k-points) to 2.6 min (bands at 62 k-points) on 16 vCPUs (Intel Xeon), summing to 8.3 min.", "BoltzTraP2, band interpolation and Boltzmann transport, 3 runs (20 atoms, 14 bands): from 6 s (296 irreducible k-points) to 13 s (558 irreducible k-points) on 4 vCPUs (AMD EPYC), summing to 30 s.", "Together these used 7.9 vCPU-hours."]}}